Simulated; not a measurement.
{"formula": "Li4Pu3AsS8", "space_group": "R-3m", "property": "effective masses", "method": {"name": "r²SCAN without spin–orbit coupling or phonons, as the bare bands' conductivity masses, averaged over each edge's carriers at 300 K", "program": "The DFT code and BoltzTraP2 26.3.1"}, "notes": ["A carrier's mass is the harmonic mean over directions.", "The distance to the next band is the least at one k-point, among the states within 0.1 eV of the edge.", "A density-of-states mass is that of one band with both spins which would hold as many carriers.", "The moments are held in their order, which a real crystal may have lost at 300 K. Another order, even of nearly the same energy, can halve or double a heavy mass.", "Values are capped at 50 mₑ. A heavier mass is only rough, and the interpolation's noise can make it far too light.", "The calculated cell is nearly 4 copies of a smaller one. That folds the bands, so the next band can be the same one, brought from another wavevector.", "In reality an actinide's 5f bands are much changed by spin–orbit coupling and by correlation, which are left out, so the figures for any edge that is made of them are only a rough guide.", "The remaining notes are on the crystal's structure and ground state.", "A partly filled 5f shell has several states in r²SCAN, and a calculation can end in one that is up to 0.1 eV per atom above the lowest, with another gap and another ranking of the magnetic orders.", "r²SCAN puts the filled 5f levels of plutonium too high and the empty ones too low, so the real gap may be much wider than r²SCAN's.", "With spin–orbit coupling a gap in r²SCAN is usually too narrow, so it needn't be nearer the real one than the gap without.", "r²SCAN can choose the wrong magnetic order, or give one to a crystal that really has none."], "caution": "Some of these results are doubtful; see the notes after them.", "structure": {"cell": {"a": 7.891, "c": 18.364}, "sites": [["Li", "3a", 0, 0, 0], ["Li", "9e", 0.5, 0, 0], ["Pu", "9d", 0.5, 0, 0.5], ["As", "3b", 0, 0, 0.5], ["S", "6c", 0, 0, 0.2518], ["S", "18h", 0.1583, 0.8417, 0.5822]], "relaxed_in": "r²SCAN", "starting_structure": "a calculated one from the Alexandria database"}, "values": {"electron_mass_mₑ": 8.1, "electron_masses_by_direction_mₑ": {"in the ab plane": 6.0, "along c": 29}, "electron_density_of_states_mass_mₑ": 18, "effective_density_of_conduction_states_at_300_K_per_cm3": 2e+21, "distance_to_the_next_conduction_band_of_its_spin_eV": 0.0, "distance_to_the_conduction_bottom_of_the_other_spin_eV": 0.14, "hole_mass_mₑ": "over 50", "hole_masses_by_direction_mₑ": {"in the ab plane": 39, "along c": "over 50"}, "hole_density_of_states_mass_mₑ": 18, "effective_density_of_valence_states_at_300_K_per_cm3": 1.9e+21, "distance_to_the_next_valence_band_of_its_spin_eV": 0.0, "distance_to_the_valence_top_of_the_other_spin_eV": 1.22}, "ground_state": {"method": "r²SCAN", "program": "dft", "energy_above_hull_meV_per_atom": 56, "magnetic_order": "ferromagnetic", "kind_of_order_is_decided_in_this_method": false}, "notes_on_the_results": {"notes": ["Holes: 39.0 mₑ in the ab plane and 170 along c, with a harmonic mean of 53. Their density-of-states mass, that of one band with both spins which would hold as many carriers as all their valleys do, is 18.2 mₑ. At the edge's own wavevector, the next band of its spin lies 0.14 eV lower. Among the states within 0.1 eV of the edge, that vertical distance falls to zero. The other spin's edge lies about 1.22 eV lower.", "The gap of these bands, 0.76 eV, is well under HSE06's, 1.98, so their edges may be other states than the real ones, or have other shapes.", "The remaining notes are on the crystal's structure and ground state.", "The ground state's moments on plutonium are the spins alone, without the orbital moments that spin–orbit coupling brings. The real moments on plutonium, and their order, may be quite different, or they may vanish.", "The magnetic order is undecided, since the lowest states are too close to rank with confidence."], "on_the_method": {"known_error": "We have no test on magnets or on bands as narrow as its electrons' and holes', whose masses depend strongly on the functional, and whose real carriers often hop as small polarons."}}, "run_times": {"this_property": ["r²SCAN single point with band energies, 6 runs (16 atoms, 128 k-points, spin-polarised): from 17 s (bands at 28 k-points) to 2.2 min (bands at 320 k-points) on 16 vCPUs, summing to 7.0 min.", "BoltzTraP2, band interpolation and Boltzmann transport (16 atoms, 17 bands, 427 irreducible k-points): 9 s on 4 vCPUs (Intel Xeon).", "Together these used 1.9 vCPU-hours."]}}